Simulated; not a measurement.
{"formula": "PtGeSe3", "space_group": "C2/m", "property": "large polarons", "method": {"name": "r²SCAN+rVV10, by Fröhlich's model and Feynman's solution of it, from the band masses, the Born charges and the vibrations at Γ, with the response to a field in r²SCAN", "program": "dft", "known_error": "In our tests on six simple semiconductors and halides, the electrons' coupling lay within 20% of the value that follows from measurements in five (listed by Devreese, arXiv:cond-mat/0004497) and was half of it in CuCl (whose measured phonon we took from memory), and holes, edges of d or f bands and compounds of Pb, Bi or Po weren't tested."}, "notes": ["Spin–orbit coupling is left out. Where an edge is made of the levels of Pt or Se, other than s levels, it can change that carrier's mass severalfold, and the other values change with the mass.", "Masses are in electron masses, at the polar phonons' energy from each band edge, and α is the Fröhlich coupling. The model leaves out short-range forces, which can trap a carrier whatever its α.", "Here k is in the reciprocal vectors of the cell that is given."], "caution": "Some of these results are doubtful; see the notes after them.", "structure": {"cell": {"a": 14.92, "b": 3.645, "c": 9.532, "beta": 107.72}, "sites": [["Pt", "4i", 0.1195, 0, 0.4749], ["Ge", "4i", 0.4169, 0, 0.1936], ["Se", "4i", 0.1289, 0, 0.9721], ["Se", "4i", 0.3189, 0, 0.3513], ["Se", "4i", 0.4155, 0, 0.7042]], "relaxed_in": "r²SCAN+rVV10", "starting_structure": "a calculated one from the Open Quantum Materials Database"}, "values": {"electron_frohlich_coupling": 0.161, "electron_polaron_binding_meV": 4.2, "electron_polaron_mass_m_e": 0.38, "hole_frohlich_coupling": 0.242, "hole_polaron_binding_meV": 6.4, "hole_polaron_mass_m_e": 0.9, "mean_longitudinal_polar_phonon_meV": 27}, "ground_state": {"method": "r²SCAN+rVV10", "program": "dft", "energy_above_hull_meV_per_atom": 80, "magnetic_order": "none"}, "notes_on_the_results": {"notes": ["ε∞ is 8.61 and ε₀ is 9.51, and 1/ε∞ − 1/ε₀, as a mean over directions, is 0.0108. The longitudinal polar modes that screen most lie between 14 and 38 meV.", "Electrons, at the zone-boundary point k = (0, 0, 0.5): the conductivity mass is 0.37, and α uses ⟨√m⟩² = 0.39. Summed over the polar modes, α is 0.16, and with a mean phonon of 26 meV the length √(ħ/2mω) is 19.3 Å. The polaron is bound by 4.2 meV, and its mass is 0.38. By direction and band, the masses run from about 0.28 to 0.84 or more, so one mass stands for them only roughly.", "Holes, at the zone-boundary point k = (0, 0, 0.5): the conductivity mass is 0.86, and α uses ⟨√m⟩² = 0.91. Summed over the polar modes, α is 0.24, and with a mean phonon of 26 meV the length √(ħ/2mω) is 12.6 Å. The polaron is bound by 6.4 meV, and its mass is 0.90.", "With so narrow a calculated gap, ε∞ and a light band's mass can be far off, and the polarons' values with them.", "The remaining notes are on the crystal's structure and ground state.", "The crystal's relaxation moved far from the starting structure.", "At its size, the gap in r²SCAN+rVV10 is typically 20 to 40% too narrow, by our tests, and can be under half the real one."]}, "run_times": {"this_property": ["r²SCAN+rVV10 finite-difference Γ-point phonons with their ground state (10 atoms, 120 k-points): 88 s on 16 vCPUs (AMD EPYC).", "r²SCAN DFPT permittivity and Born charges with their ground state (10 atoms, 120 k-points, further k-points of its own for the field's response): 2.0 min on 16 vCPUs (Intel Xeon).", "r²SCAN+rVV10 single point with band energies (10 atoms, 120 k-points, bands at 105 k-points): 10 s on 16 vCPUs (AMD EPYC).", "Together these used 59 vCPU-minutes."]}}